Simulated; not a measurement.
{"formula": "LiAg2PdCl6", "space_group": "P1", "property": "band gap", "method": {"name": "HSE06, without phonons or spin–orbit coupling", "program": "dft", "known_error": "In our one test on a magnet of a 4d or 5d metal HSE06's gap was about 2 eV wider than the measured one, and in 44 magnetic insulators of 3d metals it missed by 0.7 eV on average."}, "notes": ["Whether the gap is direct is judged in the zone of the magnetic cell, which is twice as large as the crystal's primitive cell and folds its bands.", "The remaining notes are on the crystal's structure and ground state.", "r²SCAN can choose the wrong magnetic order, or give one to a crystal that really has none."], "values": {"band_gap_eV": 1.6, "gap_type": "indirect", "least_direct_gap_eV": 1.74, "sizes_of_the_largest_moments_within_atomic_spheres_μB": {"Pd": 0.57, "Cl": 0.14}}, "structure": {"cell": {"a": 6.414, "b": 6.569, "c": 6.706, "alpha": 62.38, "beta": 66.74, "gamma": 75.24}, "sites": [["Li", "1a", 0, 0, 0], ["Ag", "1a", 0.3793, 0.01, 0.2561], ["Ag", "1a", 0.7108, 0.6744, 0.8062], ["Pd", "1a", 0.6606, 0.3403, 0.4734], ["Cl", "1a", 0.4044, 0.0288, 0.8577], ["Cl", "1a", 0.4188, 0.6274, 0.5898], ["Cl", "1a", 0.4363, 0.3751, 0.2548], ["Cl", "1a", 0.8826, 0.3219, 0.691], ["Cl", "1a", 0.9028, 0.0337, 0.3786], ["Cl", "1a", 0.9121, 0.637, 0.0929]], "relaxed_in": "r²SCAN", "starting_structure": "a calculated one from the Alexandria database"}, "ground_state": {"method": "r²SCAN", "program": "dft", "energy_above_hull_meV_per_atom": 43, "band_gap_eV": 0.63, "magnetic_order": "antiferromagnetic"}, "run_times": {"this_property": ["HSE06 single point with band energies (20 atoms, 24 k-points, bands at 6 k-points, spin-polarised): 2.2 min on 32 vCPUs (Intel Xeon)."]}}